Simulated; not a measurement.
{"formula": "SrAgInSn2", "space_group": "I-4m2", "property": "optical response and colour of a metal", "method": {"name": "r²SCAN", "program": "dft", "known_error": "In our tests on 21 metals, its reflectance near 633 nm missed the measured one by 4 percentage points in the median, but by 19 to 28 in copper, TiN and AuAl₂, and in an earlier test by 38 in VN."}, "notes": ["The spectrum is that of independent particles, without local fields or spin–orbit coupling. The free electrons' damping isn't calculated, but taken as 0.1 eV. The transitions between bands are smeared by 0.1 eV, and their lifetimes, which would smooth peaks and dips, are left out.", "A reflectance is a flat surface's at normal incidence, and the colour is that of its mirror reflection in daylight. They and ε are means over polarisations. The film is free-standing and has that mean ε, and the sunlight is AM1.5G. The sphere is far smaller than the wavelength, and a value for a range is a mean over photon energy. The dip is the lowest clear local minimum from 390 to 750 nm, and its place is only rough.", "r²SCAN puts the filled d bands of Ag too high, so any transitions from them begin too low, in a true metal by some tenths of an eV.", "The lowest plasmon is taken as the first energy at which ε₁ rises through zero with an ε₂ under 2, or under 5 if that zero is sharp. The strongest peak of energy loss can lie far higher. Over 8 eV ε₁ often grazes zero, so the plasmon can be many eV wide, and another zero could have counted. Its energy hasn't been tested against measurement.", "The remaining notes are on the crystal's structure and ground state.", "r²SCAN puts grey tin, the reference for Sn, about 0.1 eV per atom too far below white tin, the metal (against the real difference in Mehl et al., arXiv:2010.07168). So a metal's formation energy can be about 0.1 eV too high for each Sn atom, as our fit to measured intermetallics also finds, with a wide scatter. That changes its energy above the hull only where elemental Sn is a competing phase."], "structure": {"cell": {"a": 4.838, "c": 11.991}, "sites": [["Sr", "2a", 0, 0, 0], ["Ag", "2c", 0, 0.5, 0.25], ["In", "2d", 0, 0.5, 0.75], ["Sn", "4e", 0, 0, 0.3825]], "relaxed_in": "r²SCAN", "starting_structure": "a calculated one from the Alexandria database"}, "values": {"unscreened_plasma_energy_of_free_electrons_eV": 3.13, "least_unscreened_plasma_energy_over_polarisations_eV": 2.98, "polarisation_of_plasmon_and_onset": "none, as they are those of the mean ε", "lowest_plasmon_eV": 11.39, "interband_onset_eV": null, "reflectance_percent": {"450 nm": 55, "550 nm": 60, "633 nm": 58, "650 nm": 56}, "permittivity_at_633_nm": {"ε1": 8.5, "ε2": 30}, "dip_in_reflectance": {"wavelength_nm": 460, "reflectance_percent": 54}, "interband_ε2": {"0.5 eV": 56, "0.75 eV": 30, "1 eV": 22, "1.25 eV": 22, "1.5 eV": 23, "2 eV": 31, "3 eV": 17, "5 eV": 4.6}, "colour_CIELAB": {"L*": 81, "a*": -1, "b*": 4, "C*": 4}, "sunlight_absorbed_by_an_opaque_piece_percent": 44, "daylight_through_a_10_nm_film_percent": 18, "width_of_hyperbolic_range_eV": 0.0, "absorption_of_a_small_sphere_in_water_um2_per_um3": {"400 to 700 nm": 12, "700 to 1350 nm": 5.7}, "mean_interband_ε2_from_800_to_2500_nm": 28}, "ground_state": {"method": "r²SCAN", "program": "dft", "energy_above_hull_meV_per_atom": 70, "magnetic_order": "none"}, "notes_on_the_results": {"notes": ["The free electrons' plasma energy is 3.13 eV (3.2 across c and 3.0 along c). The mean ε₁ first rises through zero at 0.98 eV, but with an ε₂ of 23 that is too damped to count as a plasmon. The lowest zero that is sharp, or has little loss, is the plasmon at 11.39 eV.", "Up to 8 eV, the mean ε₂ of the transitions between bands has a local peak of 32 at 2.0 eV. It is already over 1 at 0.3 eV, the lowest energy that is looked at, so no onset is given. A clear window, in which it stays under 1 just above the plasmon, is looked for only where the plasmon lies under 5 eV.", "At 633 nm, by axis, ε is 15 + 29i across c and −4.3 + 31i along c. Depending on the polarisation, it reflects 55% across c and 63% along c, a contrast of 8 points.", "Between 0.5 and 5 eV, a small sphere of it in water absorbs with its most prominent peak at 1.28 eV, where its cross-section for each volume is 6.6 μm² per μm³ and ε is 2.1 + 14i for the polarisation that absorbs most. By 5 eV that cross-section has risen further, to 113. The sphere's plasmon needs ε₁ near −3.5 and a small ε₂.", "From 0.58 eV to 1.20 eV, ε₁ is negative for one polarisation and positive for another, and that is the widest of several such stretches. But to count as hyperbolic it has to be larger in size than ε₂ in both, and no such range is 0.05 eV wide. Within that stretch it comes nearest at 0.80 eV, where ε is −19 + 29i across c and 17 + 31i along c."]}, "run_times": {"this_property": ["r²SCAN single point with independent-particle optics (5 atoms, 512 k-points, 80 bands, k·p interpolation between the k-points): 55 s on 4 vCPUs (AMD EPYC)."]}}